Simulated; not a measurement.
{"formula": "SrNi2Fe(PO4)3", "space_group": "Imma", "property": "surface energy and band edges", "of": {"face": "(0 1 0)", "termination": "half a plane of O, with half a plane of SrPO2 at 1.24 Å, half a plane of O at 2.48 Å and NiO2 at 2.76 Å beneath it as cut"}, "method": {"name": "r²SCAN+U (U = 2.4 eV on Ni and 2.5 eV on Fe) on a slab, with HSE06 for the band edges that are marked so", "program": "dft", "known_error": "Magnets with a gap are untested, and on ten faces of other crystals ionisation energies were on average 0.8 eV too low in r²SCAN and 0.4 eV off in HSE06, and up to 1.7 and 1.1 too low. No slab in those tests had a U."}, "notes": ["The slab was started in the crystal's magnetic order, and no other was tried at the face.", "The band edges are the crystal's own, and leave out the face's states in the gap.", "The moments are sizes, for each element's outermost atoms, however deep those lie. Each is within a sphere whose radius is about 0.4 of its atom's shortest bond, so a change in that bond at the face changes the value by that alone.", "The cut isn't flat, but goes round some atoms.", "The cut breaks 5.9 Ni–O (2.06 Å), 5.9 Sr–O (2.67 Å) and 2.9 Fe–O (2.08 Å) bonds per nm², for the two new faces together.", "With a U, the d or f electrons at a face may have several states, and no other was sought.", "The slab is bare and stoichiometric. A learned potential (PET-OMat) chose its cut and starting positions, from which r²SCAN+U relaxed it, with its middle held. A reconstruction may have been missed.", "The remaining notes are on the crystal's structure and ground state.", "In our tests on oxides, the gap in r²SCAN with a U missed measured ones by 0.5 eV on average, and was about as often too wide as too narrow.", "r²SCAN+U can choose the wrong magnetic order, or give one to a crystal that really has none."], "values": {"surface_energy_J_per_m2": 0.79, "ionisation_energy_eV": 7.63, "electron_affinity_eV": 5.2, "ionisation_energy_hse06_eV": 8.39, "electron_affinity_hse06_eV": 4.96, "gap_at_face_eV": 1.63, "filled_surface_states_above_valence_top_eV": 0.57, "empty_surface_states_below_conduction_bottom_eV": 0.22, "tensile_surface_stress_averaged_over_directions_N_per_m": 1.4, "outer_atoms_move_out_from_slab_middle_A": {"O": -0.17}, "moment_within_spheres_of_topmost_atoms_μB": {"Ni": 1.67, "Fe": 3.96}, "their_moment_within_spheres_in_the_crystal_μB": {"Ni": 1.72, "Fe": 4.03}}, "structure": {"cell": {"a": 10.401, "b": 13.163, "c": 6.519}, "sites": [["Sr", "4e", 0, 0.25, 0.4086], ["Ni", "8g", 0.25, 0.6335, 0.25], ["Fe", "4a", 0, 0, 0], ["P", "4e", 0, 0.25, 0.9135], ["P", "8g", 0.25, 0.0714, 0.25], ["O", "8h", 0, 0.1558, 0.0505], ["O", "8i", 0.118, 0.25, 0.7682], ["O", "16j", 0.1383, 0.0066, 0.7935], ["O", "16j", 0.2112, 0.1356, 0.4339]], "relaxed_in": "r²SCAN+U (U = 2.4 eV on Ni and 2.5 eV on Fe)", "starting_structure": "a calculated one from the Materials Project", "slab": {"atoms": 152, "thickness_A": 26.3, "surface_cell": {"a": 6.52, "b": 10.4, "gamma": 90.0}}}, "ground_state": {"method": "r²SCAN+U", "program": "dft", "energy_above_hull_meV_per_atom": 0, "magnetic_order": "antiferromagnetic"}, "run_times": {"this_property": ["The learned potential PET-OMat, first guess at the structure, which DFT may not use (76 atoms): 17 s on 4 vCPUs (AMD EPYC).", "The learned potential PET-OMat, screening and relaxations of candidate slabs, 6 runs: from 10 s (at most 96 atoms) to 11 min (at most 200 atoms, 1 face) on 16 vCPUs, summing to 31 min.", "r²SCAN+U relaxation in a fixed cell, 5 runs (spin-polarised, cell with vacuum): from 1.8 min (76 atoms, 6 k-points, 5 steps) to 30 min (152 atoms, 12 k-points, 5 steps) on 16 vCPUs (Intel Xeon), summing to 62 min.", "r²SCAN+U relaxation in a fixed cell, 2 runs (228 atoms, spin-polarised, cell with vacuum): 22 min (12 k-points, 6 steps) and 25 min (8 k-points, 5 steps) on 32 vCPUs (Intel Xeon).", "r²SCAN+U single point, 15 runs (spin-polarised): from 42 s (76 atoms, 4 k-points, cell with vacuum) to 28 min (228 atoms, 4 k-points, cell with vacuum) on 16 vCPUs, summing to 2.0 h.", "r²SCAN+U single point, 4 runs (228 atoms, spin-polarised, cell with vacuum): from 16 min (8 k-points) to 2.2 h (36 k-points) on 32 vCPUs (Intel Xeon), summing to 4.1 h.", "r²SCAN+U single point with band energies, 3 runs (spin-polarised): from 42 s (76 atoms, 8 k-points, bands at 1 k-point) to 47 min (228 atoms, 10 k-points, bands at 17 k-points, cell with vacuum) on 16 vCPUs (Intel Xeon), summing to 62 min.", "HSE06 single point with band energies (76 atoms, 4 k-points, bands at 3 k-points, spin-polarised): 76 s on 32 vCPUs (AMD EPYC).", "HSE06 single point (76 atoms, 4 k-points, spin-polarised, cell with vacuum): 4.0 min on 16 vCPUs (AMD EPYC).", "HSE06 single point, 2 runs (152 atoms, spin-polarised, cell with vacuum): 24 min (3 k-points) and 30 min (4 k-points) on 32 vCPUs (Intel Xeon).", "Together these used 260 vCPU-hours.", "These runs were for 5 cuts of its faces together."]}}